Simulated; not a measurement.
{"subject": "Diffusion of one Mg adatom on bare wurtzite ZnO(10-10)", "series": ["Adatoms on bare wurtzite ZnO(10-10), in which the adatom changes", "Mg adatoms on bare faces of compounds and semiconductors, in which the substrate changes"], "substrate": "The cell has Zn₆₄O₆₄ and one adatom, in 12.90 × 10.39 Å at 90°, and is 24.8 Å high. The slab was cut from the bulk crystal, with 4 bilayers, of which the lowest 2 are held. Its back is bare. Its lattice constants are r²SCAN+rVV10's. The clean slab was relaxed in each semilocal method, also from one random shake, which found nothing lower by over 0.02 eV.", "method": {"r²SCAN+rVV10": "Plane-wave PAW in the DFT code, with a cutoff of 570 eV (the middle of a smooth one), 2 × 2 k-points shifted off Γ, Gaussian smearing of 0.01 eV extrapolated to zero, and a dipole correction. Spin is collinear, with a free moment. Each site and saddle is converged to 0.03 eV/Å on DFT's own forces, and each saddle's DFT curvature along its path is negative or nearly zero, unless a doubt says otherwise. Forces had an SCF tolerance of 1e-6 eV an atom, which is looser than the default. Each energy had the default, and the program's search for lower electronic states.", "rev-vdW-DF2": "Converged in the same way in the same cell, with a cutoff of 510 eV. Its points began at r²SCAN+rVV10's, and it had no search of its own for other sites or paths.", "PBEsol": "Converged in the same way in the same cell, with a cutoff of 510 eV. Its points began at r²SCAN+rVV10's, and it had no search of its own for other sites or paths.", "HSE06+D3(BJ)": "Single points on r²SCAN+rVV10's structures, at 510 eV, with the search for lower electronic states. D3 has its published weights, under which its coefficients can jump along a path, so the barriers are HSE06's without it. Only each route's highest saddle was repeated.", "search": "The learned potential PET-MAD-S v1.6.0 and then PET-OMat-S v1.0.0, corrected to this case's 48 r²SCAN+rVV10 points, proposed the structures. From 18 unlike places it found 2 sites and traced 3 paths between sites. Exchange with the surface's atoms isn't covered. Every energy here is DFT's, but which sites a saddle joins, and the stability of each point in other directions, rest on that corrected potential. Further rounds let routes stop at minima beneath the surface that lie above the lowest site, but DFT converged no lower route, so the sites and routes are the earlier rounds'.", "left_out": "The energies have no zero-point or thermal part, and no spin–orbit coupling. The cell is neutral, and the surface has no defects but those named."}, "known_errors": ["Against 87 measured barriers on flat faces, mostly of metals, r²SCAN+rVV10's median error is 26% (0.08 eV), more often too high than too low, which misses our mark of 20%. Between cases that share an adatom or a substrate and differ by over 0.1 eV, it has the right order in 169 of 186 pairs, with a mean error of 47% of the mean difference. The measurements have errors too, and those of different laboratories sometimes differ severalfold. Only 9 of them aren't on metals (Ge(001), Si(001), TiO2(110), graphene), and there the median error is 31% (0.09 eV), or 26% in PBEsol.", "Against 26 measured adsorption energies of metal atoms, nearly all on metals, r²SCAN+rVV10's median error is 26% (0.53 eV; always guessing the measured median gives 15%), and it binds too strongly in 21. That misses our mark of 10%.", "A harder search from other starts, begun on another potential, was made for 19 random cases of this sort (4 slower ones, on the less symmetric faces above all, had not ended, and may do worse). It changed 1 of 18 barriers by over 0.03 eV (+0.12 eV), and 3 more had a value in only one of the searches. Rearranged structures are only met by chance, and it met one over 0.1 eV below the usual search's lowest in 4 of those cases. In one its lowest site was 0.1 eV (3%) lower.", "Thicker or wider slabs of this sort weren't tried with an adatom."], "meanings": "An adsorption energy is from the clean slab and the free atom, and is negative where the atom binds. A barrier for hopping is the highest saddle on the lowest route that was found from the adatom's lowest site to a copy of it, less that site's energy. A structure counts as rearranged, and not as a site, if an atom of the slab has left its place, or if the adatom lies over 2 Å below where it would touch the slab from above (by covalent radii).", "doubts": ["Some of these results are doubtful; see the notes after them."], "energies_eV": {"barrier for hopping, in the easiest direction": {"r²SCAN+rVV10": 0.23, "rev-vdW-DF2": 0.278, "PBEsol": 0.294, "HSE06": 0.12}, "barrier for hopping, in any other direction": {"r²SCAN+rVV10": 1.387, "rev-vdW-DF2": 1.33, "PBEsol": 1.35, "HSE06": 1.144}, "adsorption energy": {"r²SCAN+rVV10": -2.038, "rev-vdW-DF2": -1.962, "PBEsol": -1.976, "HSE06+D3(BJ)": -1.77}, "adsorption energy in the rearranged structure": {"r²SCAN+rVV10": -3.66}}, "agreement_between_methods": ["The barrier for hopping spans 0.174 eV among these 4 methods, or 75% of their mean size.", "The adsorption energy spans 0.268 eV among these 4 methods, or 14% of their mean size.", "They agree on the sign of each energy that more than one of them gives."], "rates_per_second": {"about": "At 25, 100, 250 and 400 °C, for crossing one copy of that saddle from the site that its barrier counts from, by transition-state theory with no tunnelling or recrossing. Every method takes r²SCAN+rVV10's prefactors, which treat the adatom alone, on a held slab, as a quantum harmonic oscillator. The prefactors haven't been checked against measurements, and an error of 0.1 eV in a barrier changes a rate 49-fold at 25 °C and 5.6-fold at 400 °C.", "hopping, in the easiest direction": {"prefactor": "6.1e12, 6.0e12, 5.9e12, 5.8e12 (from vibrations of 3.9, 8.7 and 9.4 THz at the site, and 5.5 and 9.9 THz across the saddle)", "note": "The barrier is under 3 kT from 250 °C in HSE06. The motion is then no longer by separate hops, and the rate is only a scale.", "r²SCAN+rVV10": "7.9e8, 4.7e9, 3.6e10, 1.1e11", "rev-vdW-DF2": "1.2e8, 1.1e9, 1.2e10, 4.8e10", "PBEsol": "6.5e7, 6.4e8, 8.7e9, 3.7e10", "HSE06": "5.7e10, 1.4e11, 4.1e11, 7.4e11", "fastest_over_slowest": "8.7e2, 2.2e2, 47, 20"}, "hopping, in any other direction": {"prefactor": "7.1e13, 6.7e13, 6.4e13, 6.2e13 (from vibrations of 3.9, 8.7 and 9.4 THz at the site, and 1.5 and 3.6 THz across the saddle)", "r²SCAN+rVV10": "2.6e-10, 1.2e-5, 2.8e0, 2.6e3", "rev-vdW-DF2": "2.4e-9, 7.3e-5, 9.8e0, 6.9e3", "PBEsol": "1.1e-9, 3.9e-5, 6.3e0, 4.9e3", "HSE06": "3.3e-6, 2.4e-2, 6.1e2, 1.7e5", "fastest_over_slowest": "1.3e4, 1.9e3, 2.2e2, 66"}}, "routes_in_r²SCAN+rVV10": {"barrier for hopping, in the easiest direction": "The route runs along [1-210]. On the corrected potential the route has 2 moves, of 2.0 and 2.1 Å, and advances by (-3.2, 0.0) Å.", "barrier for hopping, in any other direction": "The route runs across [1-210]. On the corrected potential the route has 2 moves, of 2.0 and 4.3 Å, and advances by (0.0, 5.2) Å."}, "sites_and_saddles_in_r²SCAN+rVV10": {"lowest site": {"nearest_neighbours_A": "2 O at 1.97, 1 Zn at 2.67, 1 Zn at 2.83, 1 Zn at 2.84", "height_over_the_clean_slab's_outermost_atom_A": 1.42, "most_displaced_atom_of_the_slab": "Zn, by 0.31 Å", "adatom's_Bader_charge_e": 1.16, "adatom's_Hirshfeld_moment_muB": 0.0, "highest_filled_and_lowest_empty_level_at_the_sampled_k_points_from_the_vacuum_eV": {"r²SCAN+rVV10": [-4.39, -3.74], "HSE06+D3(BJ)": [-4.35, -3.51]}, "atoms_around_the_adatom_A": "Mg 0.00 0.00 0.00; O -1.46 0.17 -1.32; O 1.46 0.17 -1.32; Zn 0.00 0.79 -2.55; Zn -1.57 -1.78 -1.55; Zn 1.57 -1.78 -1.55; O 0.00 -2.46 -2.45; O 0.00 2.73 -2.41; Zn 3.17 0.73 -2.18; Zn -3.17 0.73 -2.18"}, "saddle of the hop in the easiest direction": {"energy_over_the_lowest_site_eV": 0.23, "nearest_neighbours_A": "1 O at 1.93, 1 Zn at 2.65, 1 Zn at 2.75", "height_over_the_clean_slab's_outermost_atom_A": 1.48, "most_displaced_atom_of_the_slab": "Zn, by 0.54 Å", "adatom's_Bader_charge_e": 1.09, "adatom's_Hirshfeld_moment_muB": 0.0, "highest_filled_and_lowest_empty_level_at_the_sampled_k_points_from_the_vacuum_eV": {"r²SCAN+rVV10": [-4.75, -3.76], "HSE06+D3(BJ)": [-4.86, -3.42]}, "adatom's_rough_share_of_the_motion_along_the_path": 0.69, "atoms_around_the_adatom_A": "Mg 0.00 0.00 0.00; O -0.64 -1.14 -1.43; Zn -0.67 2.22 -1.29; Zn 0.94 -0.46 -2.54; O 2.40 -1.05 -1.40; O 0.87 1.48 -2.47; Zn -2.32 -0.43 -2.29; Zn -0.71 -2.98 -1.84; O -2.26 1.51 -2.38; Zn 2.46 2.29 -1.78"}, "saddle of the hop in another direction": {"energy_over_the_lowest_site_eV": 1.387, "nearest_neighbours_A": "1 Zn at 2.95, 1 Zn at 2.97", "height_over_the_clean_slab's_outermost_atom_A": 2.22, "most_displaced_atom_of_the_slab": "Zn, by 0.12 Å", "adatom's_Bader_charge_e": 0.44, "adatom's_Hirshfeld_moment_muB": 0.0, "highest_filled_and_lowest_empty_level_at_the_sampled_k_points_from_the_vacuum_eV": {"r²SCAN+rVV10": [-5.1, -3.61], "HSE06+D3(BJ)": [-5.34, -3.2]}, "adatom's_rough_share_of_the_motion_along_the_path": 0.98, "atoms_around_the_adatom_A": "Mg 0.00 0.00 0.00; Zn -1.57 0.39 -2.46; Zn 1.60 0.39 -2.47; O 0.01 -0.40 -3.25; O -1.59 2.23 -2.21; O 1.62 2.23 -2.21; Zn 0.01 -2.35 -3.06; O -1.59 -2.96 -2.20; O 1.62 -2.95 -2.21; Zn 0.01 2.83 -3.05"}, "other site 1": {"energy_over_the_lowest_site_eV": 0.198, "nearest_neighbours_A": "1 O at 1.92, 1 Zn at 2.62", "height_over_the_clean_slab's_outermost_atom_A": 1.6, "most_displaced_atom_of_the_slab": "Zn, by 0.53 Å", "adatom's_Bader_charge_e": 1.03, "adatom's_Hirshfeld_moment_muB": 0.0, "highest_filled_and_lowest_empty_level_at_the_sampled_k_points_from_the_vacuum_eV": {"r²SCAN+rVV10": [-4.82, -3.72]}, "atoms_around_the_adatom_A": "Mg 0.00 0.00 0.00; O -0.01 -1.18 -1.52; Zn -0.01 2.20 -1.43; Zn 1.62 -0.47 -2.51; Zn -1.64 -0.47 -2.50; O 1.56 1.47 -2.55; O -1.58 1.47 -2.55; Zn -0.01 -3.02 -1.96; O 3.17 -1.11 -1.58; O -3.19 -1.11 -1.58"}, "rearranged structure": {"energy_over_the_lowest_site_eV": -1.622, "place": "beneath the surface", "nearest_neighbours_A": "1 O at 1.91, 1 O at 1.95, 1 O at 1.98, 1 O at 1.99", "height_over_the_clean_slab's_outermost_atom_A": -0.88, "most_displaced_atom_of_the_slab": "Zn, by 3.00 Å, with its neighbours 1 O at 2.01, 1 Zn at 2.43, 1 Zn at 2.92, 1 Mg at 3.04 Å", "adatom's_Bader_charge_e": 1.73, "adatom's_Hirshfeld_moment_muB": 0.0, "highest_filled_and_lowest_empty_level_at_the_sampled_k_points_from_the_vacuum_eV": {"r²SCAN+rVV10": [-5.59, -4.0]}, "atoms_around_the_adatom_A": "Mg 0.00 0.00 0.00; O 1.57 -0.65 0.86; O -0.05 1.95 -0.06; O -0.02 -0.66 -1.87; O -1.62 -0.67 0.93; Zn 1.62 -2.46 0.54; Zn -1.75 0.71 2.39; Zn -1.63 -2.52 0.55; Zn 3.21 -0.03 0.08; Zn 1.57 2.75 0.54; Zn 1.60 -0.04 -2.80; Zn -0.04 2.59 -1.94; Zn -1.62 -0.03 -2.82; Zn -3.26 0.00 -0.02; O -0.01 -3.26 -0.08; Zn -1.62 2.68 0.98; Zn 0.00 -2.63 -2.00; O -3.20 1.95 -0.09; O 3.21 1.94 -0.07; O 3.21 -0.65 -1.88; O -3.22 -0.68 -1.89; O 1.58 1.94 -2.87; O -1.62 1.93 -2.89"}}, "clean_surface": {"band_edges_on_a_Γ_centred_2x2_mesh_from_the_vacuum_eV": {"r²SCAN+rVV10": [-5.91, -4.65], "HSE06+D3(BJ)": [-6.7, -4.17]}, "the_same_at_the_k_points_of_the_adatom's_runs,_which_can_miss_the_edges": {"r²SCAN+rVV10": [-6.07, -4.2], "HSE06+D3(BJ)": [-6.86, -3.74]}}, "free_atom": {"moment_muB": {"r²SCAN+rVV10": 0.0, "rev-vdW-DF2": 0.0, "PBEsol": 0.0, "HSE06+D3(BJ)": 0.0}}, "notes_on_the_results": {"doubts": ["The search met a structure in which the atom has gone beneath the surface, or displaced or reacted with its atoms, and which is 1.62 eV lower in r²SCAN+rVV10. So any barriers are those of a metastable adatom, and the barrier to that structure, which wasn't calculated, may be lower.", "For the saddle of the hop in another direction, the program warned in HSE06+D3(BJ) that D3's coefficients switch near this geometry, which affects the adsorption energy."]}, "run_times": ["r²SCAN+rVV10 relaxation of a clean slab (128 atoms): 177 s on 16 vCPUs (AMD EPYC).", "search for sites and paths on the learned potential PET-MAD-S v1.6.0 (129 atoms): 216 s on 16 vCPUs (Intel Xeon).", "r²SCAN+rVV10 single points that steer the search in the DFT code, 12 runs (129 atoms): 11 to 31 s each on one H100.", "search for sites and paths on the learned potential PET-OMat-S v1.0.0, corrected to the DFT points so far, 5 runs (129 atoms): 205 to 413 s each on 16 vCPUs (AMD EPYC).", "r²SCAN+rVV10 points that settle a minimum, and its search for lower states, in the DFT code, 4 runs (129 atoms): 36 to 76 s each on one H100.", "r²SCAN+rVV10 points that settle a saddle, and its search for lower states, in the DFT code, 2 runs (129 atoms): 77 to 93 s each on one H100.", "r²SCAN+rVV10 single point of a clean slab, with the search for lower states, in the DFT code (128 atoms): 124 s on 16 vCPUs (AMD EPYC).", "r²SCAN+rVV10 states of a free atom in the DFT code (1 atoms): 65 s on 8 vCPUs (AMD EPYC).", "r²SCAN+rVV10 single point of a clean slab, for its band edges, in the DFT code (128 atoms): 7 s on one H200.", "r²SCAN+rVV10 single points for the adatom's vibrations in the DFT code, 3 runs (129 atoms): 20 to 27 s each on one H100.", "rev-vdW-DF2 relaxation of a clean slab, 2 runs (128 atoms): 33 to 136 s each on 16 vCPUs (AMD EPYC).", "rev-vdW-DF2 single point of a clean slab, with the search for lower states, in the DFT code (128 atoms): 88 s on 16 vCPUs (AMD EPYC).", "rev-vdW-DF2 states of a free atom in the DFT code (1 atoms): 17 s on 8 vCPUs (AMD EPYC).", "rev-vdW-DF2 points that settle a minimum, and its search for lower states, in the DFT code, 2 runs (129 atoms): 46 to 56 s each on one H100.", "rev-vdW-DF2 points that settle a saddle, and its search for lower states, in the DFT code, 2 runs (129 atoms): 29 to 36 s each on one H100.", "PBEsol relaxation of a clean slab, 2 runs (128 atoms): 18 to 107 s each on 16 vCPUs (AMD EPYC).", "PBEsol single point of a clean slab, with the search for lower states, in the DFT code (128 atoms): 101 s on 16 vCPUs (AMD EPYC).", "PBEsol states of a free atom in the DFT code (1 atoms): 8 s on 8 vCPUs (AMD EPYC).", "PBEsol points that settle a minimum, and its search for lower states, in the DFT code, 2 runs (129 atoms): 37 to 39 s each on one H100.", "PBEsol points that settle a saddle, and its search for lower states, in the DFT code, 2 runs (129 atoms): 31 to 37 s each on one H100.", "HSE06+D3(BJ) single point of a clean slab, with the search for lower states, in the DFT code (128 atoms): 51 s on one H200.", "HSE06+D3(BJ) states of a free atom in the DFT code (1 atoms): 50 s on 8 vCPUs (AMD EPYC 9755).", "HSE06+D3(BJ) single point of a clean slab, for its band edges, in the DFT code (128 atoms): 11 s on one H200.", "HSE06+D3(BJ) single points, with the search for lower states, in the DFT code (129 atoms): 149 s on one H100."]}